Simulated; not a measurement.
{"formula": "Y2Pd2In", "space_group": "Immm", "property": "Bader charges", "method": {"name": "r²SCAN, with Bader's analysis of the density", "program": "our DFT code", "known_error": "In our tests on over 100 crystals, our DFT code's and VASP's mean charges of an element differed by 0.01 e in the median, and by about 0.3 e at most, in perchlorates, where our DFT code's match a calculation with all the electrons."}, "notes": ["A Bader charge is not an oxidation state: in a salt it's usually smaller, and in an alloy it also counts how the atoms share the space.", "Our own script averages the atoms' charges, and gives any maximum of the density on a bond between two like atoms of a non-metal or metalloid to those atoms.", "Electrons between the atoms, as in an electride, count as an atom's unless the density has a maximum there."], "caution": "The crystal's structure or ground state is in some doubt; see the notes after the results.", "values": {"mean_charges_e": {"Y": 1.65, "Pd": -1.37, "In": -0.57}, "mean_basin_volumes_Å3": {"Y": 16.5, "Pd": 25.4, "In": 26.6}}, "structure": {"cell": {"a": 4.555, "b": 5.856, "c": 8.272}, "sites": [["Y", "4i", 0, 0, 0.2952], ["Pd", "4g", 0, 0.2732, 0], ["In", "2b", 0, 0.5, 0.5]], "relaxed_in": "r²SCAN", "starting_structure": "a calculated one from the Alexandria database"}, "ground_state": {"method": "r²SCAN", "program": "our DFT code", "energy_above_hull_meV_per_atom": 47, "magnetic_order": "none"}, "notes_on_the_results": {"notes": ["The remaining notes are on the crystal's structure and ground state.", "The crystal lies 47 meV per atom above another structure of this formula, one from the Materials Project in space group P4/mbm."]}, "run_times": {"this_property": ["Our DFT code, r²SCAN single point with Bader charges (5 atoms, 864 k-points): 17 s on 4 vCPUs (Intel Xeon)."]}}